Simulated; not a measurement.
{"formula": "AgBiP2Se6", "space_group": "R-3", "property": "electric field gradients and quadrupole couplings", "method": {"name": "r²SCAN+rVV10", "program": "dft", "known_error": "In our tests on 74 crystals, 83 quadrupole couplings of various elements lay typically 10% from the measured ones, and within 25% four times in five, though small ones can be far off."}, "notes": ["The gradients are for atoms at rest. Vzz is the tensor's principal value of largest size. A coupling is the size of eQVzz/h, for the isotope's tabulated quadrupole moment Q (Stone, IAEA, INDC(NDS)-0833, 2021, and for Bi arXiv:2503.19488). A site's number counts its element's sites in the structure's order. The gradients are calculated with harder PAW data than usual, which can change the gradients at elements other than Bi by about a tenth.", "Spin–orbit coupling is left out, which can move the gradients at and beside Bi. In our tests it moved some heavy elements' by next to nothing, and Bi's in Bi₂Se₃ by over half.", "The remaining notes are on the crystal's structure and ground state.", "r²SCAN+rVV10 puts Cu's and Ag's filled d levels too high, so such a compound's gap is typically 0.6 to 1.1 eV too narrow, and can close.", "With spin–orbit coupling a gap in r²SCAN+rVV10 is usually too narrow, so it needn't be nearer the real one than the gap without."], "caution": "The crystal's structure or ground state is in some doubt; see the notes after the results.", "values": {"sites": {"Ag": {"Vzz_1e21_V_per_m2": -0.017, "asymmetry": 0.0}, "Bi": {"Vzz_1e21_V_per_m2": 0.37, "asymmetry": 0.0, "Vzz_axis": "along c", "isotope": "209Bi", "quadrupole_coupling_size_MHz": 3.74, "highest_NQR_line_MHz": 0.623}, "P1": {"Vzz_1e21_V_per_m2": -0.56, "asymmetry": 0.0}, "P2": {"Vzz_1e21_V_per_m2": 0.31, "asymmetry": 0.0}, "Se1": {"Vzz_1e21_V_per_m2": 41.9, "asymmetry": 0.44}, "Se2": {"Vzz_1e21_V_per_m2": 41.4, "asymmetry": 0.37}}}, "structure": {"cell": {"a": 6.665, "c": 40.044}, "sites": [["Ag", "6c", 0, 0, 0.0932], ["Bi", "6c", 0, 0, 0.4125], ["P", "6c", 0, 0, 0.2223], ["P", "6c", 0, 0, 0.2789], ["Se", "18f", 0.0009, 0.3746, 0.6274], ["Se", "18f", 0.0113, 0.6475, 0.8716]], "relaxed_in": "r²SCAN+rVV10", "starting_structure": "a measured one from the Crystallography Open Database"}, "ground_state": {"method": "r²SCAN+rVV10", "program": "dft", "energy_above_hull_meV_per_atom": 0, "magnetic_order": "none"}, "notes_on_the_results": {"notes": ["By Löwdin's projections, Bi's p orbital along the axis of Vzz holds 0.76 electrons, and the two across it 0.77 each on average. These counts move charge from anions to cations, so they compare only between sites with like neighbours, and to about 0.03 electron. In our tests an imbalance of under 0.2 electron followed the gradient poorly.", "The remaining notes are on the crystal's structure and ground state.", "The ground state's band edges weren't searched for again with spin–orbit coupling, so its gap with that may be too wide."]}, "run_times": {"this_property": ["r²SCAN+rVV10 single point with electric field gradients (20 atoms, 98 k-points, 800 eV cutoff): 49 s on 16 vCPUs (AMD EPYC).", "r²SCAN+rVV10 single point (20 atoms, 98 k-points): 23 s on 16 vCPUs (AMD EPYC).", "Together these used 19 vCPU-minutes."]}}